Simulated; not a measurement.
{"formula": "Ba3Ga5", "space_group": "Cmcm", "property": "optical response and colour of a metal", "method": {"name": "r²SCAN", "program": "dft", "known_error": "In our tests on 21 metals, its reflectance near 633 nm missed the measured one by 4 percentage points in the median, but by 19 to 28 in copper, TiN and AuAl₂, and in an earlier test by 38 in VN."}, "notes": ["The spectrum is that of independent particles, without local fields or spin–orbit coupling. The free electrons' damping isn't calculated, but taken as 0.1 eV. The transitions between bands are smeared by 0.1 eV, and their lifetimes, which would smooth peaks and dips, are left out.", "A reflectance is a flat surface's at normal incidence, and the colour is that of its mirror reflection in daylight. They and ε are means over polarisations. The film is free-standing and has that mean ε, and the sunlight is AM1.5G. The sphere is far smaller than the wavelength, and a value for a range is a mean over photon energy. The dip is the lowest clear local minimum from 390 to 750 nm, and its place is only rough.", "The lowest plasmon is taken as the first energy at which ε₁ rises through zero with an ε₂ under 2, or under 5 if that zero is sharp. The strongest peak of energy loss can lie far higher. Over 8 eV ε₁ often grazes zero, so the plasmon can be many eV wide, and another zero could have counted. Its energy hasn't been tested against measurement."], "caution": "The crystal's structure or ground state is in some doubt; see the notes after the results.", "structure": {"cell": {"a": 4.483, "b": 12.894, "c": 16.111}, "sites": [["Ba", "4c", 0, 0.1414, 0.25], ["Ba", "8f", 0, 0.4336, 0.0997], ["Ga", "4c", 0, 0.8419, 0.25], ["Ga", "8f", 0, 0.1659, 0.0381], ["Ga", "8f", 0, 0.2664, 0.6057]], "relaxed_in": "r²SCAN", "starting_structure": "a guess, made by putting other elements into another crystal's structure, and relaxing or resizing it with learned potentials"}, "values": {"unscreened_plasma_energy_of_free_electrons_eV": 2.58, "least_unscreened_plasma_energy_over_polarisations_eV": 1.94, "polarisation_of_plasmon_and_onset": "along a", "lowest_plasmon_eV": 10.54, "interband_onset_eV": null, "reflectance_percent": {"450 nm": 51, "550 nm": 46, "633 nm": 48, "650 nm": 48}, "permittivity_at_633_nm": {"ε1": 4.1, "ε2": 17}, "dip_in_reflectance": {"wavelength_nm": 570, "reflectance_percent": 45}, "interband_ε2": {"0.5 eV": 27, "0.75 eV": 26, "1 eV": 21, "1.25 eV": 18, "1.5 eV": 18, "2 eV": 16, "3 eV": 14, "5 eV": 5.5}, "colour_CIELAB": {"L*": 74, "a*": 1, "b*": -4, "C*": 4}, "sunlight_absorbed_by_an_opaque_piece_percent": 51, "daylight_through_a_10_nm_film_percent": 26, "width_of_hyperbolic_range_eV": 0.0, "absorption_of_a_small_sphere_in_water_um2_per_um3": {"400 to 700 nm": 14, "700 to 1350 nm": 6.0}, "mean_interband_ε2_from_800_to_2500_nm": 22}, "ground_state": {"method": "r²SCAN", "program": "dft", "energy_above_hull_meV_per_atom": 31, "magnetic_order": "none"}, "notes_on_the_results": {"notes": ["The free electrons' plasma energy is 2.58 eV (3.5 along a, 2.1 along b and 1.9 along c). The plasmon is given for light polarised along a, where the crystal conducts best. That polarisation's ε₁ first rises through zero at 0.93 eV, but with an ε₂ of 24 that is too damped to count as a plasmon. The lowest zero that is sharp, or has little loss, is the plasmon at 10.54 eV.", "For light polarised along a, the ε₂ of the transitions between bands is already over 1 at 0.3 eV, the lowest energy that is looked at, so no onset is given. A clear window, in which it stays under 1 just above the plasmon, is looked for only where the plasmon lies under 5 eV.", "At 633 nm, by axis, ε is 1.6 + 18i along a, 7.8 + 12i along b and 2.9 + 21i along c. Depending on the polarisation, it reflects 50% along a, 40% along b and 52% along c, a contrast of 12 points.", "The absorption of a small sphere of it in water has no strong, clear peak between 0.5 and 5 eV, but rises to 99 μm² per μm³ by 5 eV. The sphere's plasmon needs ε₁ near −3.5 and a small ε₂.", "From 2.51 eV to 3.65 eV, ε₁ is negative for one polarisation and positive for another, and that is the widest of several such stretches. But to count as hyperbolic it has to be larger in size than ε₂ in both, and no such range is 0.05 eV wide. Within that stretch it comes nearest at 2.96 eV, where ε is −4.5 + 14i along a, 4.7 + 14i along b and −3.7 + 17i along c.", "The remaining notes are on the crystal's structure and ground state.", "The crystal's relaxation moved far from the starting structure."]}, "run_times": {"this_property": ["r²SCAN single point with independent-particle optics (16 atoms, 180 k-points, 254 bands, k·p interpolation between the k-points): 2.1 min on 16 vCPUs (Intel Xeon)."]}}